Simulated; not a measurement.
{"stack_from_the_bottom_up": "N-terminated TiN(111) | Ir(111)", "subject": "The electrical resistance and the adhesion of a clean, sharp join of two conductors, as at the floor of a via in a chip's wiring.", "series": ["Sharp joins of Ir and TiN (what changes is their faces or their orientation, and with those the strains of the match)", "Sharp joins with N-terminated TiN(111) (what changes is the other conductor, and with it the match of the lattices)", "Sharp joins with Ir(111) (what changes is the other conductor, and with it the match of the lattices)"], "method": {"structure": "Plane-wave PAW r²SCAN in our DFT code, at 0 K, with a smooth cutoff centred on 570 eV and no spin–orbit coupling. The slab has 194 atoms and 102 Å², with vacuum beyond it and a dipole correction. Its crystals share one plane lattice, at which each bulk was relaxed along the normal. Each lead's outer planes keep that bulk's spacing, and the upper ones move as one block. The rest was relaxed with 8 k-points in the plane and 0.2 eV of Gaussian smearing, without spin.", "search": "The learned potentials PET-MAD-XS and PET-MAD proposed forms, in 585 relaxations and short anneals. Those varied each crystal's translation and twin, and the number of each lead's atoms at its face (by whole formula units), which come from or go to its bulk. 2 of 2 independent searches ended within 0.01 J/m² of PET-MAD's lowest. r²SCAN relaxed 8 forms, and the lowest that kept both leads' crystals whole is given. The faces, their terminations and orientation, and the repeat were chosen, and not searched. The interfaces were kept sharp, so mixing and reaction weren't tried.", "resistance": "Landauer transmission at zero bias between two semi-infinite perfect crystals, from plane-wave PAW DFT in our DFT code, in r²SCAN, PBEsol, LAK (the meta-GGA of Lebeda, Aschebrock and Kümmel) and PBEsol+SOC (with spin–orbit coupling), all on one structure. The junction's potential comes from a slab of 378 atoms, with about 15 Å or more of each crystal, k-points that span 38 Å or more, a Gaussian smearing of 0.1 eV and no search for lower electronic states. Each crystal's potential comes from a bulk run of its own. The plane waves fade out smoothly around 570 eV in r²SCAN, 480 eV in PBEsol, 570 eV in LAK and 480 eV in PBEsol+SOC. The conductance per area, G, is averaged over the electrons' energies at 300 K, with the atoms at rest, and is summed over 52 inequivalent k-points in r²SCAN, on a fixed mesh of 10×10. With G₁ and G₂ the perfect crystals' ballistic conductances, the specific resistance is 1/G − (1/G₁ + 1/G₂)/2, a formula that takes the arriving electrons' directions to be randomised. 1 fΩ m² is 10⁻¹⁵ Ω m².", "adhesion": "The work of adhesion parts two materials. A bare lead is left with a perfect, pure face, for which any atoms come from or go to its bulk. Each half keeps the stack's plane lattice, and was shaken and relaxed by r²SCAN, with no search for reconstructions. The energies are single points with 16 k-points and 0.15 eV of smearing, extrapolated to none, each with a search for lower electronic states, which tries other magnetic orders in r²SCAN only. PBEsol and RPBE use r²SCAN's structures, scaled evenly to their own mean volume of the two leads."}, "checks_and_errors": {"resistance": "This method missed its lab check. On sharp joins of 27 pairs of elemental metals, the main method differed from the resistances measured in cold, mostly sputtered multilayers by a factor of 1.8 on average, with 16 too high, and several off by over threefold. A magnet counted by a quarter of the sum of its two spins' resistances. Without the 4 pairs that mix most in those samples the mean factor was 1.6. Where two pairs' measurements differ by over 75%, it ordered them rightly 83% of the time. Through a layer of h-BN it was many orders of magnitude under the one measurement, whose transferred sheet may not have been in clean contact. We found no usable measurement for a conducting liner, a residue or a compound's join. As a second code, SIESTA with TBtrans repeated 88 of our smaller junctions in PBEsol, on the same structures and by the same formula. Of those, 53 had a liner or residue, and 81 were drawn at random. It gave no result on 2 more. It hadn't finished 2 more. Our DFT code's whole resistance differed from SIESTA's by a median 1.9%, and by at most 17%.", "adhesion": "Works of adhesion missed our lab check, on 12 similar pairs, nearly all with Cu. Clean cells at 0 K differed from the measurements, most of which were made hot, by 99% of their size on average (10 too high).", "our_tests_of_these_stacks": "In 12 stacks, longer leads with refined k-points moved the resistance by under 4%, but by 9% through graphene. In eight, denser k-points moved the work by under 1%. Relaxing 4 Å more of each lead moved the work by up to 3%, and the resistance by up to 4% in six joins and by 5, 9 and 21% through three crystalline films. In 12 joins drawn at random, a search of twice the effort from another seed found a form over 0.01 J/m² lower once, by 0.02 J/m². Another orientation can change both values far more. ", "limits": "A real join is often rough, mixed or contaminated. A small repeat has no widely spaced misfit dislocations, and fixes the crystals' orientation and strain."}, "layers_in_r²SCAN": {"lower TiN": {"crystal": "rock salt", "surface_cells": 13, "principal_strains_in_the_plane_percent": [0.4, 0.4], "strain_along_the_normal_percent": -0.3}, "upper Ir": {"crystal": "fcc", "surface_cells": 16, "principal_strains_in_the_plane_percent": [-0.4, -0.4], "strain_along_the_normal_percent": 0.2, "least_angle_between_its_closest_rows_of_metal_atoms_and_those_of_the_crystal_below_deg": 14}, "atoms_added_to_the_lower_and_the_upper_lead's_perfect_face": [0, -3]}, "resistance": {"by_method": {"r²SCAN": {"specific_resistance_fOhm_m2": 1.65, "conductance_per_fOhm_m2": 0.4367, "perfect_crystal's_ballistic_conductance_per_fOhm_m2": {"lower TiN": 1.32, "upper Ir": 1.88}, "percent_of_channels_reflected": {"lower TiN": 67.0, "upper Ir": 76.8}, "percent_that_must_reflect_for_want_of_a_channel_at_the_same_wavevector_of_this_cell": {"lower TiN": 0.0, "upper Ir": 30.0}, "change_in_the_resistance_on_every_other_k_point_percent": 1.6}, "PBEsol": {"specific_resistance_fOhm_m2": 1.46, "conductance_per_fOhm_m2": 0.4768, "perfect_crystal's_ballistic_conductance_per_fOhm_m2": {"lower TiN": 1.32, "upper Ir": 1.91}, "percent_of_channels_reflected": {"lower TiN": 63.9, "upper Ir": 75.0}, "percent_that_must_reflect_for_want_of_a_channel_at_the_same_wavevector_of_this_cell": {"lower TiN": 0.0, "upper Ir": 31.0}, "change_in_the_resistance_on_every_other_k_point_percent": 1.2}, "LAK": {"specific_resistance_fOhm_m2": 1.75, "conductance_per_fOhm_m2": 0.4168, "perfect_crystal's_ballistic_conductance_per_fOhm_m2": {"lower TiN": 1.33, "upper Ir": 1.86}, "percent_of_channels_reflected": {"lower TiN": 68.6, "upper Ir": 77.5}, "percent_that_must_reflect_for_want_of_a_channel_at_the_same_wavevector_of_this_cell": {"lower TiN": 0.0, "upper Ir": 29.0}, "change_in_the_resistance_on_every_other_k_point_percent": 1.5}, "PBEsol+SOC": {"specific_resistance_fOhm_m2": 1.47, "conductance_per_fOhm_m2": 0.4711, "perfect_crystal's_ballistic_conductance_per_fOhm_m2": {"lower TiN": 1.32, "upper Ir": 1.83}, "percent_of_channels_reflected": {"lower TiN": 64.4, "upper Ir": 74.3}, "percent_that_must_reflect_for_want_of_a_channel_at_the_same_wavevector_of_this_cell": {"lower TiN": 0.0, "upper Ir": 28.0}, "change_in_the_resistance_on_every_other_k_point_percent": 0.3}}, "range_across_methods_as_percent_of_their_mean": 18.7, "what_it_adds_to_a_via_of_10_by_10_nm_in_r²SCAN_ohm": 16.5, "specific_resistance_if_the_join_scattered_every_electron_at_random_from_r²SCAN's_leads_fOhm_m2": 0.643}, "adhesion": {"lower TiN | upper Ir": {"work_of_adhesion_J_m2": {"r²SCAN": 1.85, "PBEsol": 2.22, "RPBE": 1.17}, "work_functions_of_the_parted_faces_in_r²SCAN_eV": {"lower half": 6.82, "upper half": 5.57}}}, "other_low_forms": [{"r²SCAN_energy_over_the_given_form_J_m2": 0.016, "atoms_added_to_the_lower_and_the_upper_lead's_perfect_face": [0, -2], "r²SCAN_specific_resistance_fOhm_m2": 1.36}], "with_copper_for_comparison": {"N-terminated TiN(111) | Cu(111)": {"specific_resistance_fOhm_m2": {"r²SCAN": 1.73, "PBEsol": 1.53, "LAK": 1.83}, "work_of_adhesion_J_m2": {"r²SCAN": 1.87, "PBEsol": 2.2, "RPBE": 0.97}}, "Cu(111) | Ir(111)": {"specific_resistance_fOhm_m2": {"r²SCAN": 0.486, "PBEsol": 0.488, "LAK": 0.503, "PBEsol+SOC": 0.496}, "work_of_adhesion_J_m2": {"r²SCAN": 3.39, "PBEsol": 3.57, "RPBE": 2.62}}}, "bonds_and_charges_in_r²SCAN": {"lower TiN | upper Ir": {"spacing_of_the_two_first_layers_A": 1.87, "their_ranges_of_heights_A": [0.24, 0.04], "pairs_of_the_two_materials": {"N-Ir": {"shortest_A": 1.99, "within_2.54_A": {"per_nm2": 12.8, "mean_A": 2.01}}, "Ti-Ir": {"shortest_A": 2.94, "within_3.43_A": {"per_nm2": 19.7, "mean_A": 3.16}}}, "atoms_at_the_interface": {"lower TiN": {"N": {"atoms": 13, "mean_bader_charge_e": -1.41}}, "upper Ir": {"Ir": {"atoms": 13, "mean_bader_charge_e": 0.24}}}}, "the leads' deeper relaxed planes": {"lower TiN": {"Ti": {"atoms": 26, "mean_bader_charge_e": 1.93}, "N": {"atoms": 26, "mean_bader_charge_e": -1.8}}, "upper Ir": {"Ir": {"atoms": 32, "mean_bader_charge_e": 0.0}}}, "net_bader_charge_e_per_nm2": {"lower TiN": -3.1, "upper Ir": 3.1}}, "structure": {"about": "The relaxed slab. Its first 52 atoms and its next 32 are perfect crystal, which the lower and the upper lead continue.", "cell_A": [[10.8326, 0.0, 0.0], [-5.4163, 9.3813, 0.0], [0.0, 0.0, 34.0]], "atoms_A": [["Ti", 7.083, 3.608, 10.156], ["Ti", 6.25, 6.495, 10.156], ["Ti", 0.0, 0.0, 10.156], ["Ti", -0.833, 2.887, 10.156], ["Ti", -1.667, 5.773, 10.156], ["Ti", -2.5, 8.66, 10.156], ["Ti", 2.083, 2.165, 10.156], ["Ti", 1.25, 5.051, 10.156], ["Ti", 0.417, 7.938, 10.156], ["Ti", 5.0, 1.443, 10.156], ["Ti", 4.166, 4.33, 10.156], ["Ti", 3.333, 7.216, 10.156], ["Ti", 7.916, 0.722, 10.156], ["N", 7.5, 5.292, 8.937], ["N", -4.166, 8.179, 8.937], ["N", 0.417, 1.684, 8.937], ["N", -0.417, 4.57, 8.937], ["N", -1.25, 7.457, 8.937], ["N", 3.333, 0.962, 8.937], ["N", 2.5, 3.849, 8.937], ["N", 1.667, 6.735, 8.937], ["N", 6.25, 0.241, 8.937], ["N", 5.416, 3.127, 8.937], ["N", 4.583, 6.014, 8.937], ["N", 3.75, 8.9, 8.937], ["N", 8.333, 2.405, 8.937], ["Ti", 5.833, 4.811, 7.719], ["Ti", 5.0, 7.697, 7.719], ["Ti", 9.583, 1.203, 7.719], ["Ti", -2.083, 4.089, 7.719], ["Ti", -2.916, 6.976, 7.719], ["Ti", 1.667, 0.481, 7.719], ["Ti", 0.833, 3.368, 7.719], ["Ti", 0.0, 6.254, 7.719], ["Ti", -0.833, 9.141, 7.719], ["Ti", 3.75, 2.646, 7.719], ["Ti", 2.916, 5.533, 7.719], ["Ti", 2.083, 8.419, 7.719], ["Ti", 6.666, 1.924, 7.719], ["N", 6.25, 6.495, 6.5], ["N", 0.0, 0.0, 6.5], ["N", -0.833, 2.887, 6.5], ["N", -1.667, 5.773, 6.5], ["N", -2.5, 8.66, 6.5], ["N", 2.083, 2.165, 6.5], ["N", 1.25, 5.051, 6.5], ["N", 0.417, 7.938, 6.5], ["N", 5.0, 1.443, 6.5], ["N", 4.166, 4.33, 6.5], ["N", 3.333, 7.216, 6.5], ["N", 7.916, 0.722, 6.5], ["N", 7.083, 3.608, 6.5], ["Ir", 5.818, 7.437, 24.551], ["Ir", -2.307, 7.437, 24.551], ["Ir", 0.401, 7.437, 24.551], ["Ir", 3.109, 7.437, 24.551], ["Ir", 4.463, 5.092, 24.551], ["Ir", 7.172, 5.092, 24.551], ["Ir", -0.953, 5.092, 24.551], ["Ir", 1.755, 5.092, 24.551], ["Ir", 3.109, 2.747, 24.551], ["Ir", 5.818, 2.747, 24.551], ["Ir", 8.526, 2.747, 24.551], ["Ir", 0.401, 2.747, 24.551], ["Ir", 1.755, 0.401, 24.551], ["Ir", 4.463, 0.401, 24.551], ["Ir", 7.172, 0.401, 24.551], ["Ir", 9.88, 0.401, 24.551], ["Ir", 4.463, 6.656, 26.776], ["Ir", -3.661, 6.656, 26.776], ["Ir", -0.953, 6.656, 26.776], ["Ir", 1.755, 6.656, 26.776], ["Ir", 3.109, 4.31, 26.776], ["Ir", 5.818, 4.31, 26.776], ["Ir", -2.307, 4.31, 26.776], ["Ir", 0.401, 4.31, 26.776], ["Ir", 1.755, 1.965, 26.776], ["Ir", 4.463, 1.965, 26.776], ["Ir", 7.172, 1.965, 26.776], ["Ir", -0.953, 1.965, 26.776], ["Ir", -5.015, 9.001, 26.776], ["Ir", -2.307, 9.001, 26.776], ["Ir", 0.401, 9.001, 26.776], ["Ir", 3.109, 9.001, 26.776], ["N", 0.466, 1.7, 16.113], ["N", -0.44, 4.609, 16.04], ["N", -1.31, 7.485, 16.071], ["N", 3.331, 0.914, 16.113], ["N", 2.519, 3.804, 16.138], ["N", 1.624, 6.744, 16.219], ["N", 6.297, 0.28, 16.021], ["N", 5.445, 3.092, 15.988], ["N", 4.549, 5.957, 16.086], ["N", 3.802, 8.936, 16.121], ["N", 8.371, 2.438, 15.978], ["N", 7.455, 5.278, 15.975], ["N", -4.199, 8.196, 16.102], ["Ti", 9.644, 1.211, 15.116], ["Ti", -2.084, 4.126, 15.088], ["Ti", -2.951, 6.99, 15.117], ["Ti", 1.68, 0.468, 15.095], ["Ti", 0.826, 3.381, 15.159], ["Ti", -0.021, 6.308, 15.175], ["Ti", -0.814, 9.174, 15.115], ["Ti", 3.737, 2.618, 15.123], ["Ti", 2.838, 5.521, 15.247], ["Ti", 2.139, 8.422, 15.247], ["Ti", 6.719, 1.932, 15.075], ["Ti", 5.786, 4.781, 15.077], ["Ti", 4.989, 7.658, 15.173], ["N", -0.816, 2.894, 13.773], ["N", -1.673, 5.784, 13.771], ["N", -2.509, 8.657, 13.79], ["N", 2.092, 2.164, 13.802], ["N", 1.261, 5.058, 13.822], ["N", 0.415, 7.932, 13.81], ["N", 5.002, 1.433, 13.768], ["N", 4.155, 4.318, 13.784], ["N", 3.318, 7.221, 13.835], ["N", 7.936, 0.716, 13.777], ["N", 7.085, 3.609, 13.742], ["N", 6.229, 6.502, 13.78], ["N", 0.001, 0.007, 13.799], ["Ti", 8.347, 2.408, 12.561], ["Ti", 7.489, 5.294, 12.561], ["Ti", -4.187, 8.183, 12.582], ["Ti", 0.432, 1.699, 12.578], ["Ti", -0.406, 4.579, 12.581], ["Ti", -1.263, 7.458, 12.585], ["Ti", 3.334, 0.952, 12.573], ["Ti", 2.508, 3.851, 12.601], ["Ti", 1.669, 6.739, 12.616], ["Ti", 6.258, 0.22, 12.582], ["Ti", 5.414, 3.109, 12.563], ["Ti", 4.564, 6.014, 12.588], ["Ti", 3.75, 8.903, 12.603], ["N", -2.079, 4.094, 11.366], ["N", -2.92, 6.98, 11.366], ["N", 1.666, 0.48, 11.364], ["N", 0.836, 3.373, 11.37], ["N", 0.003, 6.26, 11.375], ["N", -0.83, 9.139, 11.367], ["N", 3.745, 2.646, 11.366], ["N", 2.909, 5.534, 11.376], ["N", 2.087, 8.414, 11.375], ["N", 6.671, 1.919, 11.365], ["N", 5.825, 4.811, 11.367], ["N", 4.993, 7.695, 11.372], ["N", 9.588, 1.198, 11.369], ["Ir", 6.923, 0.388, 17.921], ["Ir", 9.692, 0.237, 17.956], ["Ir", 4.123, 0.578, 17.928], ["Ir", -2.069, 7.421, 17.94], ["Ir", 0.663, 7.212, 17.958], ["Ir", 6.052, 7.636, 17.941], ["Ir", 7.259, 5.139, 17.954], ["Ir", -0.865, 4.947, 17.956], ["Ir", 4.585, 5.294, 17.958], ["Ir", 5.717, 2.839, 17.951], ["Ir", 8.465, 2.653, 17.954], ["Ir", 0.407, 2.491, 17.954], ["Ir", 2.992, 3.028, 17.942], ["Ir", -2.331, 9.007, 20.115], ["Ir", 0.358, 8.967, 20.092], ["Ir", 3.06, 8.979, 20.119], ["Ir", -5.031, 9.027, 20.114], ["Ir", -3.628, 6.684, 20.122], ["Ir", -0.896, 6.602, 20.111], ["Ir", 1.783, 6.644, 20.14], ["Ir", 4.469, 6.698, 20.109], ["Ir", 5.833, 4.34, 20.128], ["Ir", -2.293, 4.282, 20.12], ["Ir", 0.436, 4.271, 20.111], ["Ir", 3.117, 4.389, 20.117], ["Ir", 4.422, 1.991, 20.118], ["Ir", 7.122, 1.952, 20.113], ["Ir", -0.971, 1.929, 20.111], ["Ir", 1.766, 1.966, 20.117], ["Ir", -3.659, 8.223, 22.345], ["Ir", -0.953, 8.216, 22.338], ["Ir", 1.752, 8.214, 22.347], ["Ir", 4.458, 8.22, 22.344], ["Ir", 5.829, 5.879, 22.346], ["Ir", -2.296, 5.866, 22.351], ["Ir", 0.405, 5.868, 22.356], ["Ir", 3.112, 5.884, 22.352], ["Ir", 4.467, 3.544, 22.351], ["Ir", 7.175, 3.524, 22.361], ["Ir", -0.951, 3.521, 22.349], ["Ir", 1.758, 3.535, 22.34], ["Ir", 3.106, 1.187, 22.346], ["Ir", 5.809, 1.185, 22.347], ["Ir", 8.514, 1.177, 22.345], ["Ir", 0.398, 1.181, 22.344]]}, "run_times": ["r²SCAN relaxation of a bulk crystal, in our DFT code (2 atoms): 4 s on 16 vCPUs (AMD EPYC).", "r²SCAN relaxation of a bulk crystal, in our DFT code (1 atoms): 6 s on 8 vCPUs (AMD EPYC).", "r²SCAN relaxation of the bulk crystals on their common plane lattice, in our DFT code (2 atoms): 30 s on 16 vCPUs (AMD EPYC).", "search for the stack's forms with the learned potentials PET-MAD-XS and PET-MAD, 2 runs (195 atoms): 1,770 to 2,500 s each on 16 vCPUs (AMD EPYC).", "r²SCAN relaxation of the stack, in our DFT code, 8 runs (193 to 197 atoms): 30 to 65 s each on one H200.", "r²SCAN single point of a strained bulk crystal, in our DFT code (1 atoms): 25 s on 16 vCPUs (AMD EPYC).", "r²SCAN single point, in our DFT code, 4 runs (80 to 195 atoms): 94 to 337 s each on one H200.", "r²SCAN relaxation of one of the parted halves, in our DFT code, 2 runs (80 to 117 atoms): 10 to 13 s each on one H200.", "PBEsol relaxation of a bulk crystal, in our DFT code (2 atoms): 10 s on 16 vCPUs (AMD EPYC).", "PBEsol relaxation of a bulk crystal, in our DFT code (1 atoms): 5 s on 8 vCPUs (AMD EPYC).", "PBEsol single point, in our DFT code, 3 runs (80 to 194 atoms): 30 to 66 s each on one H200.", "RPBE relaxation of a bulk crystal, in our DFT code (2 atoms): 10 s on 16 vCPUs (AMD EPYC).", "RPBE relaxation of a bulk crystal, in our DFT code (1 atoms): 5 s on 8 vCPUs (AMD EPYC).", "RPBE single point, in our DFT code, 3 runs (80 to 194 atoms): 25 to 62 s each on one H200.", "PBEsol single point of a strained bulk crystal, in our DFT code (1 atoms): 19 s on 16 vCPUs (AMD EPYC).", "RPBE single point of a strained bulk crystal, in our DFT code (1 atoms): 20 s on 16 vCPUs (AMD EPYC).", "r²SCAN transmission in our DFT code, 2 runs (378 to 379 atoms): 228 to 243 s each on one H200.", "PBEsol transmission in our DFT code (378 atoms): 178 s on one H200.", "LAK transmission in our DFT code (378 atoms): 239 s on one H200.", "transmission in our DFT code, with no result as it ran out of memory: 254 s on one H200.", "PBEsol+SOC transmission in our DFT code, in which at least one calculation stopped for want of memory: 5 s on 32 vCPUs (AMD EPYC).", "PBEsol+SOC transmission in our DFT code (378 atoms): 2,045 s on one H100."]}